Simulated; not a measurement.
{"what": "the Zr 3d, Al 2p and O 1s XPS lines at a defect", "defect": "a vacancy of O", "place": "1.7 Å into the amorphous ZrO₂ from interface 2, amorphous ZrO₂ over amorphous Al₂O₃", "stack": "amorphous ZrO₂ on amorphous Al₂O₃", "series": ["XPS lines: the O vacancy in a stack of amorphous ZrO₂ on amorphous Al₂O₃, by its depth at interface 2, amorphous ZrO₂ over amorphous Al₂O₃"], "model": "The clean cell has 250 atoms and is 11.0 × 11.0 Å in the plane. It repeats 12 Å of amorphous ZrO₂ and 11 Å of amorphous Al₂O₃, with no vacuum. The periodic stack has 12 Å of amorphous ZrO₂ and 11 Å of amorphous Al₂O₃, with two abrupt interfaces and no hydrogen. Both glasses were melted and quenched together, with walls to keep their cations from mixing, on the learned potential NEP89, and then annealed on the learned potential PET-MAD, while a restraint kept the layers from polarising along the normal. This one was chosen from 8 that r²SCAN relaxed, by their energies, gaps, built-in fields and odd coordinations. It was made with Hf, of which Zr then replaced all. r²SCAN aged it by keeping whichever of 294 local disturbances lowered it, and relaxed its atoms and its period at a fixed area. The glass rearranged a little on that replacement, with atoms moving by up to 1.3 Å. It is one model of many possible local structures.", "method": "XPS binding energies by ΔSCF in VASP 6.6.1, with plane waves to 420 eV and PAW potentials, in the screened hybrid HSE06, the meta-GGA r²SCAN and the GGA PBEsol, each self-consistent. A binding energy is the total energy with one core electron taken from one atom, less the ground state's, with the atoms held. The valence electrons relax about the hole. The hole is spherical and has no spin, and the other core electrons are frozen, so there are no multiplets, spin–orbit splittings, satellites or widths. The structures were relaxed beforehand in our DFT code's HSE06. The runs have the one k-point (¼, ¼, ¼). The electron leaves the cell, and the hole's periodic images are removed by this study's own solution of Komsa and Pasquarello's model, with the layers' calculated optical permittivities. That leaves a lone hole at its nearest interface, with the thick layer on each side going on for ever, and with any layer of under 8.5 Å between them as it is. No layer has free carriers. The defect has the lowest form that a search found near its site, from starts that were built by rule or proposed by learned potentials. It's named as it was built, and its bonds show what it became. Only a few of the added and near atoms have a hole. Most near ones were picked for a bond to an added atom or for the largest change of their potential in our DFT code, so they aren't typical. Each charge has the spin that a search for lower electronic states found in our DFT code, and keeps it with the hole. Of the charges that stayed at the defect, those given are up to three that HSE06 has lowest as the Fermi level crosses the gap of amorphous ZrO₂, with the one at its top, and the neutral one of a bare O vacancy. None under −4 was tried, and those over +4 only for some impurities and added protons. The defect's own images are removed by that model too, with static permittivities, and its cell is lined up with the clean stack at the far atoms. The PAW files are Al_GW, O and Zr_sv. VASP's warning from BRMIX comes once, as a charged cell's run starts from neutral atoms' densities, and is harmless there. Where mixing didn't settle, a run went on by direct minimisation, and any error from FEXCP is that first try's.", "known_errors": "Against measurements, this study's HSE06 values (r²SCAN's at metals) were off on average by 0.32 eV (28.4%) in 55 shifts of atoms at interfaces or defects (with the right sign in 50 of the 51 of 0.3 eV or more), 0.33 eV (12.1%) in 16 shifts between layers (with the right sign in 16 of the 16 of 0.3 eV or more) and 0.42 eV (42% of a typical shift of 1 eV) in 38 lines counted from another element's or from a metal's Fermi level. Our marks are 25% with nine right signs in ten for each of the first two groups, and 0.5 eV for the third. By those, the first misses. Without GeO₂'s values, whose miss led us to change Ge's PAW file, the first group was 0.29 eV (26.6%) off, and the first misses. 49 more measured values have no calculated one. A measured peak's assignment to a bonding is itself often inferred, and some were measured on another shell, as Ga's and Ge's 3d. Of the shifts in the first two groups, O's 12 were 0.50 eV (32.1%) off. As a test of the frozen core, HSE06's shifts between gas molecules were set against all-electron ΔSCF in PySCF: Zr 3d was, in one shift, 0.09 eV (4%) too large; Al 2p was, on average over 2 shifts, 0.15 eV (12%) off; O 1s was, on average over 15 shifts, 0.02 eV (1%) off. In r²SCAN, a cell of twice the area moved six shifts in three clean stacks by up to 0.04 eV (4% of a shift of 1 eV), and a 4 × 4 mesh of k-points by up to 0.01. A shift between two layers includes this model's interface dipole. Its error can only be judged from the band offsets, which have the functional's own error too. Over this study's defects the size checks average 0.02, 0.03 and 0.07 eV at charges 0, ±1 and ±2 (about 9, 3 and 6% of the initial-state changes), though far-reaching forms have none. At ±3 and ±4, where few have one, the correction for the defect's images averages 0.4 eV (25%). No higher charge has one, so those are the least sure. ", "notes": ["With the defect in charge +2, 19 bonds beyond the defect's own atoms have formed or broken, so the changes include a rearrangement of the stack.", "With the defect in charge +1, the carrier's largest share is on Zr38, to which the missing atom wasn't bonded; 19 bonds beyond the defect's own atoms have formed or broken, so the changes include a rearrangement of the stack.", "An unpaired electron splits the lines of the atoms that it lies on, and the values are of the mean.", "No value is given where the hole moves an electron from one of the defect's orbitals to another, which sudden photoemission need not do. That is so in HSE06 and r²SCAN for Zr10 in charge +1.", "No value is given where the hole pulls an empty level under the filled ones, and draws electrons into it, which sudden photoemission need not do. That is so in PBEsol for Zr10 in charge +1."], "conventions": "A shift is positive where the binding energy is higher, and counts from a layer's mean line in the clean stack: Zr 3d and O 1s from that of the amorphous ZrO₂ and Al 2p from that of the amorphous Al₂O₃. A mean line is that of the layer's regular inner atoms, with their mean initial state and the mean screening of up to three of them. A shift's initial-state part is that of the core's Kohn–Sham level in the ground state, and its final-state part is the rest, which comes from how the hole is screened. Each binding energy is calculated as a difference from the same line in a gas, and put on an absolute scale by the measured Al 2p at 79.33 eV in Al(C₅H₇O₂)₃ (as given in Schaaf, Lawrence Berkeley Laboratory preprint LBL-4176, 1975, on an old scale that is probably about 0.2 eV low) and O 1s at 539.9 eV in H₂O (as given in Huang, J. Chem. Theory Comput., 20, 7990, 2024). A shift uses no measured value. The valence edge of amorphous ZrO₂ is its bulk's, at the layer's middle in the clean stack, in each functional's own bands, and a crystal's includes spin–orbit coupling. Its distance from this cell's last filled level is our DFT code's, with r²SCAN's for PBEsol. A measurement from the Fermi level is higher by that level's height over the edge. An IAO charge is an atom's charge in our DFT code's intrinsic atomic orbitals, in HSE06, without the hole. Atoms keep their numbers in the clean stack. A depth counts from the plane that divides two layers, which an interface's own atoms can lie on either side of. Interface 1 is amorphous ZrO₂ under amorphous Al₂O₃. Interface 2 is amorphous ZrO₂ over amorphous Al₂O₃. Added atoms follow the last. A change is an atom's binding energy with the defect, less its own in the clean stack. Places in Å count from the defect's centre, with z across the layers. A size check is what a cell of twice the area, relaxed again, would add to a line's initial-state part, going by the potential at that atom in our DFT code's HSE06. The values don't include it.", "mean_lines_of_the_clean_stack": [{"line": "Zr 3d", "layer": "amorphous ZrO₂", "inner_atoms": 21, "of_which_a_hole_counts_in_the_mean": 3, "shift_eV": "the zero", "Zr 3d binding energy from the valence edge of amorphous ZrO₂, less that of gaseous ZrF₄ from the vacuum, eV": {"HSE06": -11.94, "r²SCAN": -11.14, "PBEsol": -10.84}, "standard_deviation_of_their_initial_state_shifts_in_PBEsol_eV": 0.17, "slope_of_the_layer's_initial_state_shifts_along_z_in_PBEsol_eV_per_nm": -0.05, "part of the line that is screening by the other layers, in the continuum model, eV": 0.04}, {"line": "O 1s", "layer": "amorphous ZrO₂", "inner_atoms": 39, "of_which_a_hole_counts_in_the_mean": 3, "shift_eV": "the zero", "O 1s binding energy from the valence edge of amorphous ZrO₂, eV": {"HSE06": 527.23, "r²SCAN": 527.95, "PBEsol": 528.38}, "standard_deviation_of_their_initial_state_shifts_in_PBEsol_eV": 0.19, "slope_of_the_layer's_initial_state_shifts_along_z_in_PBEsol_eV_per_nm": -0.05, "part of the line that is screening by the other layers, in the continuum model, eV": 0.04}, {"line": "Al 2p", "layer": "amorphous Al₂O₃", "inner_atoms": 23, "of_which_a_hole_counts_in_the_mean": 3, "shift_eV": "the zero", "Al 2p binding energy from the valence edge of amorphous ZrO₂, eV": {"HSE06": 71.8, "r²SCAN": 72.52, "PBEsol": 72.81}, "standard_deviation_of_their_initial_state_shifts_in_PBEsol_eV": 0.24, "slope_of_the_layer's_initial_state_shifts_along_z_in_PBEsol_eV_per_nm": -0.32, "part of the line that is screening by the other layers, in the continuum model, eV": -0.06}, {"line": "O 1s", "layer": "amorphous Al₂O₃", "inner_atoms": 39, "of_which_a_hole_counts_in_the_mean": 3, "shift_eV": {"HSE06": 0.86, "r²SCAN": 0.94, "PBEsol": 0.85}, "O 1s binding energy from the valence edge of amorphous ZrO₂, eV": {"HSE06": 528.09, "r²SCAN": 528.88, "PBEsol": 529.23}, "standard_deviation_of_their_initial_state_shifts_in_PBEsol_eV": 0.44, "slope_of_the_layer's_initial_state_shifts_along_z_in_PBEsol_eV_per_nm": -0.32, "part of the line that is screening by the other layers, in the continuum model, eV": -0.08}], "the_same_atoms_in_the_clean_stack": [{"atom": "Zr10", "place": "2.8 Å into the amorphous ZrO₂ from interface 2", "bonds_angstrom": {"O70": 2.028, "O97": 2.073, "O198": 2.126, "O87": 2.129, "O214": 2.235, "O219": 2.245, "O42": 2.448}, "iao_charge": 1.65, "Zr 3d shift, eV": {"HSE06": 0.16, "r²SCAN": 0.16, "PBEsol": 0.15}, "parts_of_PBEsol's_shift_eV": {"initial_state": 0.12, "final_state": 0.03}}, {"atom": "Al144", "place": "at interface 2", "bonds_angstrom": {"O198": 1.823, "O225": 1.837, "O214": 1.849, "O108": 1.944, "O202": 2.055}, "iao_charge": 1.27, "Al 2p shift, eV": {"HSE06": 0.53, "r²SCAN": 0.49, "PBEsol": 0.45}, "parts_of_PBEsol's_shift_eV": {"initial_state": 0.76, "final_state": -0.31}}, {"atom": "O111", "place": "5.1 Å into the amorphous ZrO₂ from interface 2", "bonds_angstrom": {"Zr26": 1.967, "Zr37": 2.004}, "bond_angles_degrees": [142], "iao_charge": -0.76, "O 1s shift, eV": {"HSE06": -0.36, "r²SCAN": -0.31, "PBEsol": -0.34}, "parts_of_PBEsol's_shift_eV": {"initial_state": -0.26, "final_state": -0.08}}, {"atom": "O214", "place": "0.6 Å into the amorphous ZrO₂ from interface 2", "bonds_angstrom": {"Al144": 1.849, "Zr38": 2.07, "Zr10": 2.235, "Zr34": 2.52}, "iao_charge": -0.83, "O 1s shift, eV": {"HSE06": 0.59, "r²SCAN": 0.56, "PBEsol": 0.54}, "parts_of_PBEsol's_shift_eV": {"initial_state": 0.16, "final_state": 0.38}}], "with_the_defect": [{"charge": "+2", "net_spin_moment_mu_B": 0, "Fermi levels at which our DFT code's HSE06 has it lowest of the charges that stayed at the defect, in eV over the valence edge of amorphous ZrO₂ where that layer comes nearest, in a gap of 5.06 eV": [0.0], "place": "1.7 Å into the amorphous ZrO₂ from interface 2", "new_bonds_angstrom": {"Zr10–O111": 2.26, "Zr19–O234": 2.51, "Zr30–O227": 2.35, "Zr34–O68": 2.18, "Zr36–O52": 2.29, "Zr37–O219": 2.24, "Zr38–O87": 2.23, "O62–Al144": 1.83}, "broken_bonds_angstrom": {"Zr3–O86": 3.05, "Zr6–O234": 3.12, "Zr7–O52": 3.74, "Zr7–O114": 3.06, "Zr11–O113": 3.7, "Zr20–O199": 3.01, "Zr25–O227": 3.51, "Zr34–O42": 3.17, "Zr34–O214": 3.91, "Zr36–O184": 3.22, "Zr38–O120": 3.78, "O62–Al167": 2.73, "O68–Al143": 2.45}, "atoms_with_a_hole": [{"atom": "Zr10", "which": "3.0 Å from the defect's centre", "place": "3.2 Å into the amorphous ZrO₂ from interface 2", "bonds_angstrom": {"O97": 2.023, "O214": 2.101, "O70": 2.102, "O87": 2.186, "O42": 2.229, "O111": 2.255, "O219": 2.284}, "iao_charge": 1.64, "Zr 3d shift, eV": {"HSE06": 0.54, "r²SCAN": 0.53, "PBEsol": 0.49}, "parts_of_PBEsol's_shift_eV": {"initial_state": 0.5, "final_state": -0.01}, "change_eV": {"HSE06": 0.38, "r²SCAN": 0.37, "PBEsol": 0.34}, "parts_of_PBEsol's_change_eV": {"initial_state": 0.37, "final_state": -0.03}}, {"atom": "Al144", "which": "1.6 Å from the defect's centre", "place": "0.1 Å into the amorphous ZrO₂ from interface 2", "bonds_angstrom": {"O62": 1.832, "O214": 1.838, "O225": 1.89, "O108": 1.945, "O202": 1.947}, "iao_charge": 1.26, "Al 2p shift, eV": {"HSE06": 0.79, "r²SCAN": 0.73, "PBEsol": 0.66}, "parts_of_PBEsol's_shift_eV": {"initial_state": 0.97, "final_state": -0.31}, "change_eV": {"HSE06": 0.26, "r²SCAN": 0.24, "PBEsol": 0.21}, "parts_of_PBEsol's_change_eV": {"initial_state": 0.2, "final_state": 0.01}}, {"atom": "O111", "which": "5.2 Å from the defect's centre", "place": "4.4 Å into the amorphous ZrO₂ from interface 2", "bonds_angstrom": {"Zr37": 2.085, "Zr26": 2.12, "Zr10": 2.255}, "bond_angles_degrees": [94, 126, 138], "iao_charge": -0.83, "O 1s shift, eV": {"HSE06": 0.52, "r²SCAN": 0.51, "PBEsol": 0.44}, "parts_of_PBEsol's_shift_eV": {"initial_state": 0.51, "final_state": -0.07}, "change_eV": {"HSE06": 0.88, "r²SCAN": 0.81, "PBEsol": 0.77}, "parts_of_PBEsol's_change_eV": {"initial_state": 0.77, "final_state": 0.0}}, {"atom": "O214", "which": "1.7 Å from the defect's centre", "place": "1.3 Å into the amorphous ZrO₂ from interface 2", "bonds_angstrom": {"Al144": 1.838, "Zr38": 2.065, "Zr10": 2.101}, "bond_angles_degrees": [99, 103, 156], "iao_charge": -0.8, "O 1s shift, eV": {"HSE06": 0.89, "r²SCAN": 0.87, "PBEsol": 0.81}, "parts_of_PBEsol's_shift_eV": {"initial_state": 0.48, "final_state": 0.33}, "change_eV": {"HSE06": 0.3, "r²SCAN": 0.31, "PBEsol": 0.27}, "parts_of_PBEsol's_change_eV": {"initial_state": 0.32, "final_state": -0.05}}], "near_atoms_angstrom": {"O62": [-1.22, 0.4, -0.61], "Al144": [0.14, -0.3, -1.61], "O214": [1.05, -1.3, -0.36], "Zr35": [-0.92, 2.14, 0.49], "O108": [1.76, 0.79, -1.67], "O222": [0.73, 2.32, 1.37], "Zr10": [1.92, -1.73, 1.5], "O202": [-0.51, -2.04, -2.19], "O70": [0.37, -1.22, 2.83], "O91": [-0.25, 2.68, -1.73], "O225": [-0.44, 0.46, -3.24], "Zr38": [0.72, -3.24, -1.0], "O229": [-2.42, 1.77, 1.87], "Zr30": [-3.45, 0.07, -0.84], "O109": [-3.1, -1.85, -0.36], "O219": [0.47, -3.45, 1.06], "Al145": [1.57, 2.52, -2.19], "O111": [2.67, -3.47, 2.73]}, "PBEsol's initial-state changes of the near atoms' lines, with no hole, eV": {"O62 1s": 0.36, "Al144 2p": 0.2, "O214 1s": 0.32, "Zr35 3d": 0.07, "O108 1s": 0.31, "O222 1s": 0.39, "Zr10 3d": 0.37, "O202 1s": 0.51, "O70 1s": 0.33, "O91 1s": 0.43, "O225 1s": 0.49, "Zr38 3d": 0.45, "O229 1s": 0.28, "Zr30 3d": 0.99, "O109 1s": 0.47, "O219 1s": 0.38, "Al145 2p": 0.28}}, {"charge": "+1", "net_spin_moment_mu_B": 1, "hirshfeld_spins_in_dft's_HSE06": {"Zr25": 0.35, "Zr38": 0.37}, "place": "1.7 Å into the amorphous ZrO₂ from interface 2", "new_bonds_angstrom": {"Zr10–O111": 2.31, "Zr19–O234": 2.51, "Zr21–O102": 2.62, "Zr30–O227": 2.38, "Zr34–O68": 2.22, "Zr36–O52": 2.3, "Zr37–O219": 2.23, "Zr38–O87": 2.28, "O62–Al144": 1.84}, "broken_bonds_angstrom": {"Zr6–O234": 3.12, "Zr7–O52": 3.76, "Zr7–O114": 3.0, "Zr11–O113": 3.62, "Zr20–O199": 2.97, "Zr25–O227": 3.55, "Zr34–O42": 3.16, "Zr34–O214": 3.91, "Zr36–O184": 3.16, "Zr38–O120": 3.94, "O62–Al167": 2.73, "O68–Al143": 2.45}, "atoms_with_a_hole": [{"atom": "Zr10", "which": "2.9 Å from the defect's centre", "place": "3.1 Å into the amorphous ZrO₂ from interface 2", "bonds_angstrom": {"O97": 2.04, "O214": 2.051, "O70": 2.114, "O87": 2.172, "O42": 2.248, "O219": 2.273, "O111": 2.305}, "iao_charge": 1.63}, {"atom": "Al144", "which": "1.6 Å from the defect's centre", "place": "0.1 Å into the amorphous ZrO₂ from interface 2", "bonds_angstrom": {"O214": 1.823, "O62": 1.844, "O225": 1.905, "O202": 1.914, "O108": 1.973}, "iao_charge": 1.26, "Al 2p shift, eV": {"HSE06": 0.43, "r²SCAN": 0.38, "PBEsol": 0.34}, "parts_of_PBEsol's_shift_eV": {"initial_state": 0.68, "final_state": -0.34}, "change_eV": {"HSE06": -0.1, "r²SCAN": -0.11, "PBEsol": -0.11}, "parts_of_PBEsol's_change_eV": {"initial_state": -0.08, "final_state": -0.03}}, {"atom": "O111", "which": "5.2 Å from the defect's centre", "place": "4.5 Å into the amorphous ZrO₂ from interface 2", "bonds_angstrom": {"Zr26": 2.085, "Zr37": 2.094, "Zr10": 2.305}, "bond_angles_degrees": [92, 127, 138], "iao_charge": -0.83, "O 1s shift, eV": {"HSE06": 0.26, "r²SCAN": 0.26, "PBEsol": 0.21}, "parts_of_PBEsol's_shift_eV": {"initial_state": 0.29, "final_state": -0.08}, "change_eV": {"HSE06": 0.63, "r²SCAN": 0.57, "PBEsol": 0.54}, "parts_of_PBEsol's_change_eV": {"initial_state": 0.56, "final_state": -0.02}}, {"atom": "O214", "which": "1.7 Å from the defect's centre", "place": "1.3 Å into the amorphous ZrO₂ from interface 2", "bonds_angstrom": {"Al144": 1.823, "Zr10": 2.051, "Zr38": 2.179}, "bond_angles_degrees": [97, 102, 157], "iao_charge": -0.83, "O 1s shift, eV": {"HSE06": 0.33, "r²SCAN": 0.35, "PBEsol": 0.35}, "parts_of_PBEsol's_shift_eV": {"initial_state": 0.1, "final_state": 0.25}, "change_eV": {"HSE06": -0.26, "r²SCAN": -0.21, "PBEsol": -0.2}, "parts_of_PBEsol's_change_eV": {"initial_state": -0.05, "final_state": -0.15}}], "near_atoms_angstrom": {"O62": [-1.24, 0.42, -0.61], "Al144": [0.14, -0.31, -1.6], "O214": [1.06, -1.28, -0.37], "Zr35": [-0.92, 2.21, 0.43], "O108": [1.77, 0.8, -1.68], "O222": [0.71, 2.35, 1.36], "Zr10": [1.89, -1.73, 1.46], "O202": [-0.52, -2.01, -2.18], "O70": [0.35, -1.21, 2.82], "O91": [-0.23, 2.71, -1.73], "O225": [-0.44, 0.48, -3.24], "O229": [-2.42, 1.79, 1.84], "Zr30": [-3.43, 0.07, -0.83], "Zr38": [0.7, -3.33, -1.01], "O109": [-3.13, -1.83, -0.31], "O219": [0.46, -3.46, 1.09], "Al145": [1.56, 2.54, -2.19], "O111": [2.66, -3.46, 2.77]}, "PBEsol's initial-state changes of the near atoms' lines, with no hole, eV": {"O62 1s": 0.19, "Al144 2p": -0.08, "O214 1s": -0.05, "Zr35 3d": -0.06, "O108 1s": 0.07, "O222 1s": 0.28, "Zr10 3d": 0.19, "O202 1s": 0.11, "O70 1s": 0.21, "O91 1s": 0.11, "O225 1s": 0.27, "O229 1s": 0.14, "Zr30 3d": 0.88, "Zr38 3d": -0.27, "O109 1s": 0.35, "O219 1s": 0.16, "Al145 2p": 0.03}}, {"charge": "0", "net_spin_moment_mu_B": 0, "Fermi levels at which our DFT code's HSE06 has it lowest of the charges that stayed at the defect, in eV over the valence edge of amorphous ZrO₂ where that layer comes nearest, in a gap of 5.06 eV": [4.9, 5.06], "place": "1.7 Å into the amorphous ZrO₂ from interface 2", "broken_bonds_angstrom": {"Al144–O202": 2.63}, "atoms_with_a_hole": [{"atom": "Zr10", "which": "2.2 Å from the defect's centre", "place": "2.8 Å into the amorphous ZrO₂ from interface 2", "bonds_angstrom": {"O70": 2.013, "O97": 2.046, "O87": 2.095, "O214": 2.219, "O219": 2.272, "O42": 2.45}, "iao_charge": 1.48, "Zr 3d shift, eV": {"HSE06": -0.5, "r²SCAN": -0.45, "PBEsol": -0.38}, "parts_of_PBEsol's_shift_eV": {"initial_state": 0.03, "final_state": -0.41}, "change_eV": {"HSE06": -0.66, "r²SCAN": -0.61, "PBEsol": -0.54}, "parts_of_PBEsol's_change_eV": {"initial_state": -0.1, "final_state": -0.44}, "size_check_eV": 0.01}, {"atom": "Al144", "which": "1.6 Å from the defect's centre", "place": "0.2 Å into the amorphous ZrO₂ from interface 2", "bonds_angstrom": {"O214": 1.842, "O108": 1.855, "O225": 1.859, "Zr35": 3.177}, "iao_charge": 0.73, "Al 2p shift, eV": {"HSE06": -0.66, "r²SCAN": -0.75, "PBEsol": -0.62}, "parts_of_PBEsol's_shift_eV": {"initial_state": 0.35, "final_state": -0.97}, "change_eV": {"HSE06": -1.19, "r²SCAN": -1.24, "PBEsol": -1.07}, "parts_of_PBEsol's_change_eV": {"initial_state": -0.42, "final_state": -0.65}, "size_check_eV": 0.07}, {"atom": "O111", "which": "6.2 Å from the defect's centre", "place": "5.1 Å into the amorphous ZrO₂ from interface 2", "bonds_angstrom": {"Zr26": 1.967, "Zr37": 1.998}, "bond_angles_degrees": [144], "iao_charge": -0.76, "O 1s shift, eV": {"HSE06": -0.36, "r²SCAN": -0.31, "PBEsol": -0.34}, "parts_of_PBEsol's_shift_eV": {"initial_state": -0.27, "final_state": -0.07}, "change_eV": {"HSE06": 0.0, "r²SCAN": 0.0, "PBEsol": -0.01}, "parts_of_PBEsol's_change_eV": {"initial_state": 0.0, "final_state": -0.01}, "size_check_eV": -0.01}, {"atom": "O214", "which": "2.4 Å from the defect's centre", "place": "0.6 Å into the amorphous ZrO₂ from interface 2", "bonds_angstrom": {"Al144": 1.842, "Zr38": 2.062, "Zr10": 2.219, "Zr34": 2.647}, "iao_charge": -0.83, "O 1s shift, eV": {"HSE06": 0.49, "r²SCAN": 0.47, "PBEsol": 0.45}, "parts_of_PBEsol's_shift_eV": {"initial_state": 0.25, "final_state": 0.2}, "change_eV": {"HSE06": -0.1, "r²SCAN": -0.08, "PBEsol": -0.09}, "parts_of_PBEsol's_change_eV": {"initial_state": 0.1, "final_state": -0.19}, "size_check_eV": -0.03}], "near_atoms_angstrom": {"Al144": [0.48, -0.12, -1.52], "Zr10": [1.26, -1.33, 1.14], "Zr35": [-0.88, 1.93, 0.5], "O214": [1.37, -1.66, -1.06], "O62": [-2.21, 1.11, -1.12], "O108": [1.98, 0.95, -1.74], "O222": [0.75, 2.32, 1.44], "O91": [-0.13, 2.6, -1.54], "O70": [0.13, -1.16, 2.79], "O225": [-0.38, 0.46, -3.06], "O219": [-0.14, -3.07, 0.75], "O202": [-0.92, -2.23, -2.21], "O229": [-2.37, 1.65, 1.9], "O97": [2.48, -0.36, 2.46], "Zr38": [0.25, -3.38, -1.22], "Al167": [-1.52, 1.89, -2.66], "O42": [3.53, -0.88, 0.32], "O111": [2.64, -4.5, 3.41]}, "PBEsol's initial-state changes of the near atoms' lines, with no hole, eV": {"Al144 2p": -0.42, "Zr10 3d": -0.1, "Zr35 3d": -0.04, "O214 1s": 0.1, "O62 1s": 0.11, "O108 1s": 0.1, "O222 1s": 0.12, "O91 1s": 0.03, "O70 1s": 0.08, "O225 1s": -0.05, "O219 1s": -0.01, "O202 1s": -0.52, "O229 1s": 0.03, "O97 1s": 0.07, "Zr38 3d": -0.32, "Al167 2p": -0.01, "O42 1s": 0.03}}], "agreement_of_the_functionals_on_the_changes": {"margin": 0.1, "all methods": {"on_each_atom's_sign": {"agree": 8, "disagree": 0, "too_close_to_tell": 3}, "on_each_pair's_order": {"agree": 49, "disagree": 0, "too_close_to_tell": 6}}, "r²SCAN against HSE06": {"on_each_atom's_sign": {"agree": 8, "disagree": 0, "too_close_to_tell": 3}, "on_each_pair's_order": {"agree": 49, "disagree": 0, "too_close_to_tell": 6}, "mean_difference": -0.00818, "mean_absolute_difference_as_percent_of_the_mean_size": 7.4, "mean_absolute_difference_in_changes_between_atoms_as_percent_of_their_mean_size": 7.1}, "PBEsol against HSE06": {"on_each_atom's_sign": {"agree": 8, "disagree": 0, "too_close_to_tell": 3}, "on_each_pair's_order": {"agree": 49, "disagree": 0, "too_close_to_tell": 6}, "mean_difference": -0.00273, "mean_absolute_difference_as_percent_of_the_mean_size": 13.7, "mean_absolute_difference_in_changes_between_atoms_as_percent_of_their_mean_size": 13.1}}, "median minutes for one hole on 32 CPUs, with each functional starting from the last one's orbitals": {"PBEsol": 2.9, "r²SCAN": 3.9, "HSE06": 25.9}, "run_times": ["single points of the ground state in VASP, in PBEsol, then r²SCAN, then HSE06, 4 runs (249 to 250 atoms): 2,434 to 5,057 s each on 32 vCPUs (AMD EPYC).", "single points with a core hole in VASP, in PBEsol, then r²SCAN, then HSE06, 28 runs (249 to 250 atoms): 1,318 to 3,995 s each on 32 vCPUs (AMD EPYC, Intel Xeon)."]}